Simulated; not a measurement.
{"material": "amorphous SnO₂", "defect": "interstitial H", "method": "These results are calculated by density functional theory, in the hybrid HSE06 unless a key names another functional. The film is modelled by 6 periodic cells, with no surface, which were chosen from 8 for a low energy and a wide gap. First the learned potential PET-MAD-S 1.6 quenched them from the melt at about 60 K/ps, with springs to keep hot anions from pairing. r²SCAN then aged each by keeping whichever of over 100 local disturbances lowered it, and r²SCAN+rVV10 relaxed it to zero stress. Plain r²SCAN then relaxed its atoms once more. Each site is a random hollow of a cell. The film only relaxes about the defect, and isn't melted or annealed with it, so an impurity that was there during growth may be bonded otherwise. The search can move the defect by a bond or more, and to another place at each charge. Our plane-wave PAW DFT code relaxed each charge at fixed volume and spin, first in r²SCAN (500 eV) from distorted starts and from the neighbouring charges' structures, and then in HSE06 (450 eV) from the best of those, at the k-point (¼, ¼, ¼), with Γ too for the band edges. Spin–orbit coupling and zero-point motion are left out. Charged cells have Kumagai and Oba's correction, and vertical levels that of Gake et al., both in our own code, with the film's dielectric constants from perturbation theory in r²SCAN, at Γ in one to three of its cells.", "known_error": "In our tests, mostly on vacancies, H and main-group guests in oxides and nitrides, a site's thermodynamic level in HSE06 moved by 0.05 eV in VASP at the same structures (root mean square), by 0.2 in a cell four times as large, and by 0.2 with 60% more starts, which moved a mean of six sites by 0.1. Most hardly moved, and a few by 1 eV or more. Those starts moved HSE06's vertical levels by 0.4 eV, and formation energies in both HSE06 and r²SCAN by 0.2, apart from two sites in Si₃N₄. Where we compared them, HSE06's gaps of such cells lay from about 1.5 eV under measured ones (SiO₂ and AlN) to about 1 over (Nb₂O₅), so whether a level near an edge is in a real film's gap isn't settled.", "check_against_measurements": "In HSE06, eleven vertical levels in amorphous oxides were 0.9 eV from measured absorption, photoemission and detrapping energies (root mean square), which misses our bar of 0.6, though an absorption also has the attraction that these leave out. The error in a change was 1.2 eV, against 2.1 for predicting none. HSE06's thermodynamic levels in two silicate glasses failed against redox potentials in melts: under 80% of pairs were in order, and changes were worse than predicting none. A melt compensates each charge and these cells don't, and the errors follow the defect's charge, by about 1 eV for each unit.", "definitions": "A level is the Fermi level at which two relaxed charges are equal in energy, whatever barrier lies between them. A vertical level keeps the atoms of its first charge, and has no attraction between electron and hole. Each method's edges are its own highest filled and lowest empty levels of the same cell with nothing added. They can be tail states, and they and the film's own traps can lie on the miscoordinated atoms that a fast quench leaves. U is the level at which a charge gains an electron less that at which it loses one. It is given only at sites where every carrier is on or beside the defect, so its mean needn't be the difference of the mean levels. A carrier counts as spread if under about half of it lies in a sphere of 15 atoms' volume. So small a cell can't hold a shallow, hydrogen-like state. A state with no unpaired electron is spin-restricted. Each method has its own state of each charge, which is the lowest that it found, except that one with a spread carrier has to be 0.7 eV lower to count, and one with a carrier trapped elsewhere 0.5 eV. Charges that weren't tried can be lower, as the film itself can trap further carriers. A bond is any contact within 0.45 Å of the covalent radii's sum that no third atom bridges at over 80°. Formation energies have the Fermi level at the method's own valence edge, and exchange atoms with H₂ molecules. They leave out what the glass itself gained, where undoing the defect shows a gain. An atom's spin or share is that in its Voronoi cell.", "charges_tried": ["+1", "0", "−1"], "site": "3 of 6", "place_angstrom": [10.31, 9.06, 5.82], "the_host_cells_atoms_by_number_of_bonds_in_r2scan": {"O": {"2": 6, "3": 63, "4": 1}, "Sn": {"5": 7, "6": 26, "7": 2}}, "structure_before_relaxing_made_from_the_r2scan_host": {"lattice_angstrom": [[11.055, -0.029, 0.294], [-0.033, 10.935, 0.009], [0.3, 0.011, 10.992]], "positions_angstrom": {"O1": [2.7, 7.37, 2.91], "O2": [2.78, 3.49, 9.49], "O3": [1.18, 5.95, 7.77], "O4": [7.9, 0.56, 2.01], "O5": [6.84, 5.52, 5.98], "O6": [4.8, 1.74, 8.73], "O7": [2.61, 1.46, 0.22], "O8": [8.23, 10.65, 9.56], "O9": [5.56, 3.01, 2.91], "O10": [2.59, 2.99, 2.46], "O11": [0.61, 1.98, 4.52], "O12": [7.83, 2.96, 0.97], "O13": [1.97, 9.09, 0.44], "O14": [7.21, 7.08, 8.13], "O15": [4.06, 9.74, 4.47], "O16": [9.7, 3.33, 2.94], "O17": [9.35, 5.8, 1.51], "O18": [0.13, 1.37, 2.03], "O19": [7.12, 10.46, 4.66], "O20": [9.08, 8.6, 1.82], "O21": [4.28, 8.81, 1.6], "O22": [10.06, 2.0, 10.49], "O23": [0.79, 4.03, 0.92], "O24": [5.97, 6.22, 0.98], "O25": [1.01, 0.75, 8.56], "O26": [7.3, 2.16, 9.53], "O27": [8.16, 2.06, 5.32], "O28": [6.03, 9.34, 8.86], "O29": [4.52, 7.63, 10.32], "O30": [3.42, 7.42, 5.32], "O31": [0.66, 7.01, 1.48], "O32": [7.35, 5.45, 2.99], "O33": [8.42, 9.14, 6.77], "O34": [9.36, 4.67, 5.61], "O35": [11.0, 7.51, 10.44], "O36": [6.04, 3.33, 7.26], "O37": [6.68, 8.38, 2.82], "O38": [2.47, 0.24, 2.85], "O39": [9.8, 6.7, 7.44], "O40": [1.32, 10.71, 5.54], "O41": [7.27, 4.78, 9.84], "O42": [4.96, 6.11, 3.9], "O43": [10.12, 9.22, 8.73], "O44": [9.99, 0.81, 7.36], "O45": [6.08, 8.06, 5.68], "O46": [10.35, 4.78, 9.79], "O47": [9.61, 10.64, 4.34], "O48": [6.77, 0.32, 7.13], "O49": [5.82, 0.34, 11.05], "O50": [1.97, 8.74, 7.93], "O51": [0.37, 9.19, 2.78], "O52": [0.8, 8.02, 5.4], "O53": [0.29, 5.29, 3.59], "O54": [10.34, 10.58, 0.36], "O55": [3.63, 10.47, 9.78], "O56": [4.91, 3.15, 0.35], "O57": [4.92, 1.18, 5.28], "O58": [8.94, 3.64, 7.96], "O59": [3.32, 3.18, 4.81], "O60": [4.87, 0.6, 2.34], "O61": [3.58, 5.29, 1.36], "O62": [2.79, 1.67, 7.18], "O63": [4.0, 9.92, 7.06], "O64": [9.13, 7.14, 4.39], "O65": [0.76, 3.43, 7.0], "O66": [2.23, 6.09, 10.35], "O67": [4.82, 5.15, 9.44], "O68": [7.8, 7.72, 10.59], "O69": [3.83, 4.72, 6.84], "O70": [4.14, 7.02, 7.84], "Sn71": [6.36, 0.38, 9.14], "Sn72": [0.6, 0.09, 3.59], "Sn73": [5.4, 4.9, 2.38], "Sn74": [7.77, 3.66, 6.32], "Sn75": [5.52, 10.23, 5.81], "Sn76": [8.55, 0.24, 6.04], "Sn77": [9.24, 5.21, 3.61], "Sn78": [0.81, 7.29, 3.57], "Sn79": [3.79, 1.7, 3.6], "Sn80": [10.53, 4.81, 7.51], "Sn81": [4.91, 6.32, 6.04], "Sn82": [0.67, 3.3, 2.94], "Sn83": [11.03, 5.66, 0.33], "Sn84": [9.44, 1.77, 1.52], "Sn85": [8.13, 9.8, 3.11], "Sn86": [8.03, 7.24, 6.11], "Sn87": [2.89, 7.26, 0.87], "Sn88": [6.24, 6.55, 9.92], "Sn89": [2.47, 9.07, 5.92], "Sn90": [3.48, 10.6, 0.98], "Sn91": [10.24, 0.2, 9.46], "Sn92": [7.72, 7.06, 1.58], "Sn93": [4.29, 2.73, 6.44], "Sn94": [2.8, 3.56, 0.54], "Sn95": [4.01, 8.82, 8.76], "Sn96": [5.76, 3.44, 9.37], "Sn97": [8.09, 8.77, 8.82], "Sn98": [11.02, 8.85, 1.03], "Sn99": [0.84, 1.53, 6.55], "Sn100": [8.79, 3.51, 10.0], "Sn101": [0.28, 7.73, 8.12], "Sn102": [2.98, 5.4, 8.56], "Sn103": [2.83, 1.33, 9.2], "Sn104": [4.58, 8.09, 3.49], "Sn105": [6.19, 1.75, 1.34], "H106": [10.31, 9.06, 5.82]}}, "gap_in_hse06_ev": 2.38, "gap_in_r2scan_ev": 1.26, "levels": [{"charges": "+1/0", "above_valence_edge_in_hse06_ev": null, "below_conduction_edge_in_hse06_ev": null, "notes_on_hse06": ["Here there is no value, as a carrier is spread over the cell at charge 0."]}, {"charges": "0/−1", "above_valence_edge_in_hse06_ev": null, "below_conduction_edge_in_hse06_ev": null, "notes_on_hse06": ["Here there is no value, as a carrier is spread over the cell at charge 0."]}, {"charges": "+1/−1", "above_valence_edge_in_hse06_ev": 2.93, "below_conduction_edge_in_hse06_ev": -0.55, "above_valence_edge_in_r2scan_ev": 2.04, "notes_on_hse06": ["Here it lies above the conduction edge, so charge −1 is at best metastable.", "Here a carrier lies mainly on the film's atoms beyond the defect's first neighbours at charge −1, in a trap that the film has anyway or that the defect made."]}], "states_in_hse06": [{"charge": "+1", "unpaired_electrons": 0, "carriers": "on or beside the defect", "lowest_of_the_charges_tried_at_fermi_levels": "throughout the gap", "formation_energy_in_hse06_ev": -3.56, "formation_energy_in_r2scan_ev": -2.61, "correction_included_in_hse06_ev": 0.14, "bonds_of_the_added_H": "O at 0.97 Å", "unpaired_electrons_tried_in_either_method": [0], "starts": {"HSE06": 1, "r²SCAN": 13}, "largest_force_ev_per_angstrom": 0.037, "relaxed_positions_of_atoms_that_moved_over_0.15_angstrom": {"O1": [2.96, 7.45, 2.75], "O5": [6.68, 5.51, 5.97], "O15": [4.04, 9.53, 4.49], "O17": [9.44, 5.89, 1.63], "O21": [4.42, 8.94, 1.4], "O30": [2.84, 7.2, 5.29], "O31": [0.83, 6.95, 1.54], "O42": [4.96, 6.28, 3.86], "O45": [5.9, 8.06, 5.71], "O51": [0.54, 9.12, 2.87], "O52": [0.52, 7.98, 5.32], "O59": [3.6, 3.33, 4.71], "O64": [8.94, 7.2, 4.5], "O70": [4.02, 7.07, 7.72], "Sn78": [1.23, 7.15, 3.6], "Sn81": [4.67, 6.34, 5.91], "Sn86": [7.79, 7.25, 6.13], "Sn101": [0.25, 7.67, 8.3], "Sn104": [4.79, 8.24, 3.22], "H106": [10.72, 8.39, 5.45]}}, {"charge": "0", "unpaired_electrons": 1, "carriers": "some spread over the cell", "bonds_of_the_added_H": "O at 0.97 Å", "atoms_with_most_spin": [{"atom": "Sn78", "spin": 0.04, "from_the_added_atom_angstrom": 2.6, "bonds": "O at 1.96, O at 2.04, O at 2.06, O at 2.14, O at 2.20, O at 2.33 Å"}], "unpaired_electrons_tried_in_either_method": [1], "starts": {"HSE06": 2, "r²SCAN": 15}, "largest_force_ev_per_angstrom": 0.025, "relaxed_positions_of_atoms_that_moved_over_0.15_angstrom": {"O1": [2.96, 7.45, 2.75], "O5": [6.68, 5.51, 5.96], "O15": [4.04, 9.53, 4.5], "O17": [9.44, 5.88, 1.61], "O21": [4.42, 8.94, 1.4], "O30": [2.83, 7.2, 5.3], "O31": [0.83, 6.95, 1.53], "O42": [4.96, 6.28, 3.86], "O45": [5.91, 8.06, 5.71], "O51": [0.53, 9.11, 2.88], "O52": [0.51, 8.0, 5.36], "O59": [3.6, 3.33, 4.71], "O64": [8.95, 7.2, 4.49], "O70": [4.02, 7.07, 7.72], "Sn78": [1.22, 7.16, 3.62], "Sn81": [4.67, 6.34, 5.91], "Sn86": [7.8, 7.25, 6.13], "Sn101": [0.26, 7.68, 8.28], "Sn104": [4.79, 8.24, 3.22], "H106": [10.72, 8.42, 5.48]}}, {"charge": "−1", "unpaired_electrons": 0, "carriers": "some trapped elsewhere in the film", "formation_energy_in_hse06_ev": 2.3, "formation_energy_in_r2scan_ev": 1.46, "correction_included_in_hse06_ev": 0.09, "bonds_of_the_added_H": "O at 0.96 Å", "trapped_pairs": [{"what": "a pair of electrons", "mainly_on": [{"atom": "Sn78", "share": 0.33, "from_the_added_atom_angstrom": 3.1, "bonds": "O at 2.07, O at 2.21, O at 2.22, O at 2.37 Å"}]}], "other_minima": [{"uncorrected_energy_over_this_in_hse06_ev": 0.17, "unpaired_electrons": 0, "carriers": "some spread over the cell"}], "unpaired_electrons_tried_in_either_method": [0], "starts": {"HSE06": 2, "r²SCAN": 11}, "largest_force_ev_per_angstrom": 0.023, "relaxed_positions_of_atoms_that_moved_over_0.15_angstrom": {"O1": [2.95, 7.42, 2.77], "O15": [4.09, 9.55, 4.51], "O21": [4.41, 9.0, 1.44], "O30": [2.96, 7.27, 5.46], "O31": [0.82, 6.98, 1.47], "O39": [9.71, 6.65, 7.6], "O42": [4.98, 6.29, 3.92], "O50": [2.04, 8.71, 8.15], "O52": [0.45, 8.29, 6.17], "O53": [0.3, 5.12, 3.57], "O59": [3.54, 3.31, 4.73], "O64": [8.95, 7.14, 4.48], "Sn78": [1.1, 7.18, 3.66], "Sn81": [4.74, 6.4, 5.99], "Sn89": [2.42, 9.06, 6.09], "Sn104": [4.75, 8.24, 3.23], "H106": [10.77, 8.84, 6.2]}}]}